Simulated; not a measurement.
{"formula": "Ge2Te3", "space_group": "P-31m", "property": "surface energy and work function", "of": {"face": "(1 0 -1 0)", "termination": "half a plane of Ge2Te2, with Ge at 2.00 Å beneath it as cut"}, "method": {"name": "r²SCAN+rVV10 on a slab", "program": "dft"}, "notes": ["The cut leaves half of one plane on each side, and a face that ends in a whole plane can have very different values.", "The cut breaks 12.2 Ge–Te (2.58 to 2.93 Å) and 2.0 Ge–Ge (2.41 Å) bonds per nm², for the two new faces together.", "The slab is bare and stoichiometric. A learned potential (PET-OMat) chose its cut and starting positions, from which r²SCAN+rVV10 relaxed it.", "The values leave out spin–orbit coupling."], "caution": "Some of these results are doubtful; see the notes after them.", "structure": {"cell": {"a": 6.936, "c": 7.08}, "sites": [["Ge", "2c", "1/3", "2/3", 0], ["Ge", "2e", 0, 0, 0.1705], ["Te", "6k", 0.358, 0, 0.2683]], "relaxed_in": "r²SCAN+rVV10", "starting_structure": "a calculated one from the Alexandria database", "slab": {"atoms": 30, "thickness_A": 18.0, "surface_cell": {"a": 6.94, "b": 7.08, "gamma": 90.0}}}, "values": {"surface_energy_J_per_m2": null, "work_function_eV": null}, "ground_state": {"method": "r²SCAN+rVV10", "program": "dft", "energy_above_hull_meV_per_atom": 19, "magnetic_order": "none"}, "notes_on_the_results": {"notes": ["More than 3.5 Å below the face, neighbouring atoms move 0.5 Å against each other as the slab relaxes, so it may no longer be a piece of this crystal. So its figures are unreliable, and none is given as a value."], "on_the_method": {"known_error": "None applies, since it gives no value."}}, "run_times": {"this_property": ["The learned potential PET-OMat, first guess at the structure, which DFT may not use (10 atoms): 8 s on 4 vCPUs (AMD EPYC).", "The learned potential PET-OMat, screening and relaxations of candidate slabs, 3 runs (at most 112 atoms): from 98 s (1 face) to 7.5 min (13 faces) on 16 vCPUs (AMD EPYC), summing to 11 min.", "r²SCAN+rVV10 relaxation in a fixed cell, 5 runs (cell with vacuum): from 18 s (20 atoms, 36 k-points, 6 steps) to 1.8 min (30 atoms, 36 k-points, 11 steps) on 16 vCPUs (AMD EPYC), summing to 5.4 min.", "r²SCAN+rVV10 single point, 8 runs: from 10 s (20 atoms, 64 k-points, cell with vacuum) to 62 s (30 atoms, 64 k-points, cell with vacuum) on 16 vCPUs (AMD EPYC), summing to 5.0 min.", "Together these used 5.7 vCPU-hours.", "These runs were for 5 cuts of its faces together."]}}